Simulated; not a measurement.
{"formula": "RbEuO2", "space_group": "R-3m", "property": "dielectric response", "method": {"name": "PBEsol+U (U = 8.8 eV on Eu) perturbation theory, at 0 K, in its magnetic order", "program": "dft", "known_error": "In our tests of PBEsol on magnetic insulators, nearly all with a U, the electronic permittivity was typically 17% above the measured one (17 crystals, whose mean errors ran from 5 to 40%), and the static one typically 15% off, mostly too high, and at worst by about 43% (19, many measured at room temperature)."}, "notes": ["The indices and the reflectance, at normal incidence, hold well below the gap and above the vibrations, and the polarisability is by Clausius and Mossotti's relation. A single permittivity is a mean over directions, and the single index and the reflectance follow from the mean electronic permittivity. The principal indices are listed lowest first, and the birefringence is their spread.", "Tensors have x along a and y in the plane of a and b, and a Born tensor is that of the atom at its site's listed position, with a row for each direction of the field.", "The listed frequencies are harmonic, at Γ and transverse, with each degenerate set given once. Stability away from Γ wasn't calculated.", "The remaining notes are on the crystal's structure and ground state.", "r²SCAN puts Eu's filled 4f levels too high, which narrows the gap of a compound of divalent Eu or closes it, and its volume can be 5% too small. It also binds trivalent Eu too weakly, by about 0.6 eV for each Eu atom beyond its usual error, in our test against measurement.", "Beside the open 4f shell of trivalent Ce, Eu or Yb, the gap in r²SCAN usually opens at the 4f levels, and was 4 to 8 times too narrow in our tests on five oxides.", "r²SCAN can choose the wrong magnetic order, or give one to a crystal that really has none."], "caution": "The crystal's structure or ground state is in some doubt; see the notes after the results.", "structure": {"cell": {"a": 3.581, "c": 19.412}, "sites": [["Rb", "3a", 0, 0, 0], ["Eu", "3b", 0, 0, 0.5], ["O", "6c", 0, 0, 0.2258]], "relaxed_in": "r²SCAN", "starting_structure": "a measured one from the Crystallography Open Database"}, "values": {"static_permittivity": 16.6, "electronic_permittivity": 3.92, "ionic_permittivity": 12.7, "refractive_index": 1.98, "principal_refractive_indices": [1.874, 2.03, 2.03], "birefringence": 0.156, "reflectance_below_the_gap": 0.108, "electronic_polarisability_Å3_per_formula_unit": 8.28, "static_permittivity_tensor": [[19.3, 0, 0], [0, 19.3, 0], [0, 0, 11.2]], "electronic_permittivity_tensor": [[4.12, 0, 0], [0, 4.12, 0], [0, 0, 3.51]], "born_charges_e": [{"site": "Rb", "mean": 1.29, "tensor": [[1.08, 0, 0], [0, 1.08, 0], [0, 0, 1.72]]}, {"site": "Eu", "mean": 3.71, "tensor": [[4.36, 0, 0], [0, 4.36, 0], [0, 0, 2.42]]}, {"site": "O", "mean": -2.5, "tensor": [[-2.72, 0, 0], [0, -2.72, 0], [0, 0, -2.07]]}], "infrared_active_frequencies_cm-1": [67, 137, 225, 309], "permittivity_that_each_adds": [0.39, 1.35, 9.75, 1.21], "other_optical_frequencies_cm-1": [324, 447], "highest_polar_longitudinal_frequency_cm-1": 481}, "ground_state": {"method": "r²SCAN", "program": "dft", "energy_above_hull_meV_per_atom": 0, "magnetic_order": "ferromagnetic", "kind_of_order_is_decided_in_this_method": false}, "notes_on_the_results": {"notes": ["In r²SCAN the gap is under 0.3 eV, so the crystal was relaxed again in PBEsol+U, with a U of 8.8 eV on Eu. These results are for that crystal, and the structure that is given is the one from which it began. The new cell is 2.2% smaller, and its gap on the k-mesh is 2.81 eV.", "Of the 12.7 that the ions add to the mean permittivity, 9.75 comes from the vibration at 225 cm⁻¹ (kinetic energy 85% O and 14% Eu), 1.35 from that at 137 cm⁻¹ (67% Rb, 20% Eu and 13% O) and 1.21 from that at 309 cm⁻¹ (75% O and 24% Eu). The lowest vibration that adds 0.1 or more is at 67 cm⁻¹ (68% Rb and 29% Eu), and adds 0.39. The polar vibrations' mean frequency, weighted by what each adds and taken over inverse squares, is 187 cm⁻¹.", "The lowest optical vibration's kinetic energy is 68% Rb and 29% Eu, and the highest one's 100% O.", "The structure's symmetry forbids piezoelectricity.", "The remaining notes are on the crystal's structure and ground state.", "Its Eu has a moment of about 6 μB, which marks it as trivalent, or nearly so. The real trivalent ion has no moment in its ground state, since its orbital moment, which is left out here, cancels its spin. r²SCAN also puts its one empty majority-spin 4f level at or just above the Fermi level, which closes any real gap or makes it far too narrow.", "The magnetic order is undecided, since the lowest states are too close to rank with confidence."]}, "run_times": {"this_property": ["PBEsol+U single point, 5 runs (4 atoms, spin-polarised): from 5 s (81 k-points, light settings) to 7 s (578 k-points) on 4 vCPUs (AMD EPYC), summing to 30 s.", "PBEsol+U search for the lowest filling of the orbitals, 2 runs (4 atoms, 32 k-points, spin-polarised, light settings): 3 to 8 s each on 4 vCPUs (AMD EPYC).", "PBEsol+U relaxation (4 atoms, 196 k-points, spin-polarised, 6 steps): 10 s on 4 vCPUs (AMD EPYC).", "PBEsol+U single point with band energies, 4 runs (4 atoms, 578 k-points, spin-polarised): from 7 s (bands at 7 k-points) to 10 s (bands at 100 k-points) on 4 vCPUs (AMD EPYC), summing to 34 s.", "PBEsol+U DFPT Γ-point phonons, permittivity and Born charges with their ground state (4 atoms, 256 k-points, 256-point k-mesh for the field's response in a reduced basis, 576-point k-mesh for the sum of the electric susceptibility, spin-polarised): 2.0 min on 4 vCPUs (AMD EPYC).", "Together these used 14 vCPU-minutes."]}}